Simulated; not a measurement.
{"title": "Si₂Cl₆(g) → Si₂Cl₅* + Cl*, at two neighbouring rebonded atoms at a step's foot (bare Si and bare Si) on otherwise H-covered Si(001)-2×1 with rebonded SB steps", "sort": "dissociative adsorption", "process": "epitaxy on Si from the vapour, or its doping, pretreatment or contamination", "equation": "Si₂Cl₆(g) → Si₂Cl₅* + Cl*", "surface": "H-covered Si(001)-2×1 with rebonded SB steps: a strip of the top layer, three dimers long, that repeats every eight surface spacings. The steps cross its dimer rows, and the lower terrace's first atoms are bonded to their edges. Each dangling bond bears H, except at the reacting site. The site is two neighbouring rebonded atoms at a step's foot (Si and Si), which are bare. What it costs to uncover a site isn't counted. In the equation, * marks a group on the surface.", "molecules": ["hexachlorodisilane"], "series": [{"series": "dissociative adsorption, as the face changes (reaction: Si₂Cl₆(g) → Si₂Cl₅* + Cl*; crystal: Si; cover of the other sites: H)", "what_changes": "the face", "here": "(001)-2×1 with rebonded SB steps, at two neighbouring rebonded atoms at a step's foot (bare Si and bare Si)"}, {"series": "dissociative adsorption, as the reaction changes (crystal: Si; face: (001)-2×1 with rebonded SB steps; cover of the other sites: H; at two neighbouring rebonded atoms at a step's foot (bare Si and bare Si))", "what_changes": "the reaction", "here": "Si₂Cl₆(g) → Si₂Cl₅* + Cl*"}], "method": {"slab": "The slab has 7 atomic layers, and was built at the bulk's r²SCAN+rVV10 lattice constants. Its lowest two layers are held, as is the underside's ending of H. The top's reconstruction and cover were chosen, and weren't tested against others. For this record DFT relaxed all but the 128 held atoms of the slab's 294 (Si₂₀₄H₉₀), in a periodic cell of 15.37 by 30.75 Å at 90° (4.73 nm²) that is 27.5 Å high.", "dft": "Plane-wave PAW DFT in our DFT code, with a cutoff of 510 eV (around which the plane waves fade out), the single k-point (0.25, 0.25), Gaussian smearing of 0.02 eV and a dipole correction. Each gas is one molecule in a box, at the same cutoff. Structures were converged on r²SCAN+rVV10's own forces, to 0.03 eV/Å unless a doubt says otherwise, by our optimiser, in which a learned potential only chooses the next point. Each energy is then a single point with a search for lower electronic states, magnetic ones included. The values in HSE06-D3(BJ), rev-vdW-DF2 and RPBE are such single points on r²SCAN+rVV10's structures, and not those methods' own minima or saddles. RPBE has no dispersion term, so can put a state that dispersion binds, as it does a large adsorbed molecule, far too high.", "search": "Paths were searched with the potential PET-MAD (PET-MAD-S 1.6, learned from r²SCAN without spin), with D3(BJ) added. From 2 choices of reacting atoms it relaxed 116 poses with the bonds half made, tried to climb from 11 of them to saddles, and drove the bonds from 10 other starts, and found 13 paths, repeats included. 3 of the lowest paths were then tried in DFT. The record gives one that runs downhill from the gas if there is one, and otherwise the lowest, preferring those without side reactions. Each saddle has a negative curvature in DFT, and was followed down on both sides. A lower path, or another reaction altogether, may exist. Any barrier between the gas and the path's start wasn't searched for in DFT.", "zero_point_terms": "They are harmonic, from the vibrations of 15 atoms at and around the reacting bonds, with all the others held. Each is for r²SCAN+rVV10's own states, and needn't suit a method whose value is between others."}, "known_errors": ["This sort of step missed our check against measurements. Against 3 measured activation energies of hydrides' and HCl's sticking on Si(001) and Ge(001), with zero-point terms added and the lowest of our mechanisms for each, r²SCAN+rVV10 was off by 0.33 eV on average (98% of their mean size), and too low in each. On the same structures the error was 0.26 eV (77%) in HSE06-D3(BJ), 0.21 eV (62%) in rev-vdW-DF2, 0.19 eV (57%) in RPBE. An apparent activation energy of sticking is only a rough measure of the saddle's energy from the gas.", "In 94 random steps of this kind, a second search with two to four times the tries found a path more than 0.1 eV lower, or one with no barrier, in 6, where barriers averaged 1.0 eV. Six slower ones hadn't ended, and neither search can find a mechanism that wasn't among its routes.", "On our structures, mostly of non-metals, VASP's single points repeated 133 of r²SCAN+rVV10's barriers to 0.008 eV on average (1% of their mean size), and 159 reaction energies to 0.012 eV (1%). A finer k-mesh moved such values by under 0.01 eV on average (under 1%), and by 0.17 eV at most.", "Energies are electronic ones, extrapolated to no smearing, with no zero-point, thermal or entropy terms and no spin–orbit coupling. They hold for this slab and coverage, and the slab's size wasn't varied for this case."], "doubts": ["Some of these results are doubtful; see the notes after them."], "reacting_bonds": {"site_and_mechanism": "Si₂Cl₅ goes to a surface Si atom and Cl to the other", "bonds_to_form": ["Si296–Si23", "Cl297–Si24"], "bonds_to_break": ["Si296–Cl297"]}, "outcome": "One saddle was found on the path.", "values": [{"quantity": "barrier, for a part of the step", "definition": "The energy of the saddle less that of the adsorbed complex. The path itself starts 0.72 eV above the latter, and no barrier between those two was calculated.", "eV": {"r²SCAN+rVV10": 0.79, "HSE06-D3(BJ)": 0.77, "rev-vdW-DF2": 0.75, "RPBE": 0.62}, "agreement": "The slab's 3 methods with dispersion span 0.04 eV, or 5% of r²SCAN+rVV10's value.", "zero_point_term_to_add_eV": {"r²SCAN+rVV10": -0.01}}, {"quantity": "saddle's energy from the gas, for a part of the step", "definition": "The energy of the saddle less that of the reactants apart. It's negative where the saddle lies below the gas's level.", "eV": {"r²SCAN+rVV10": -0.48, "HSE06-D3(BJ)": -0.89, "rev-vdW-DF2": -0.74, "RPBE": 0.75}, "agreement": "The slab's 3 methods with dispersion agree on the sign, and span 0.41 eV, or 85% of r²SCAN+rVV10's value. RPBE, without dispersion, has the opposite sign to r²SCAN+rVV10.", "zero_point_term_to_add_eV": {"r²SCAN+rVV10": 0.0}}, {"quantity": "reverse barrier, for a part of the step", "definition": "The energy of the saddle less that of the path's end.", "eV": {"r²SCAN+rVV10": 2.37, "HSE06-D3(BJ)": 2.32, "rev-vdW-DF2": 2.16, "RPBE": 2.38}, "agreement": "The slab's 3 methods with dispersion span 0.21 eV, or 9% of r²SCAN+rVV10's value.", "zero_point_term_to_add_eV": {"r²SCAN+rVV10": -0.03}}, {"quantity": "largest rise", "definition": "Each method's own largest rise from one state to a later one, between the reactants and the products, among the states that it calculated. In r²SCAN+rVV10 it's from the adsorbed complex to the saddle.", "eV": {"r²SCAN+rVV10": 0.79, "HSE06-D3(BJ)": 0.77, "rev-vdW-DF2": 0.75, "RPBE": 0.75}, "agreement": "The slab's 3 methods with dispersion span 0.04 eV, or 5% of r²SCAN+rVV10's value.", "zero_point_term_to_add_eV": {"r²SCAN+rVV10": -0.01}}, {"quantity": "adsorption energy", "definition": "The energy of the adsorbed complex less that of the reactants apart. It's negative where the gas binds, before it reacts. Only places near the reacting sites were searched.", "eV": {"r²SCAN+rVV10": -1.27, "HSE06-D3(BJ)": -1.65, "rev-vdW-DF2": -1.49, "RPBE": 0.12}, "agreement": "The slab's 3 methods with dispersion agree on the sign, and span 0.38 eV, or 30% of r²SCAN+rVV10's value. RPBE, without dispersion, has the opposite sign to r²SCAN+rVV10.", "zero_point_term_to_add_eV": {"r²SCAN+rVV10": 0.01}}, {"quantity": "reaction energy", "definition": "The energy of the path's end less that of the reactants apart. It's negative where the step releases energy. The product is the minimum in which this path ends, and may not be the lowest.", "eV": {"r²SCAN+rVV10": -2.85, "HSE06-D3(BJ)": -3.21, "rev-vdW-DF2": -2.9, "RPBE": -1.63}, "agreement": "The slab's 3 methods with dispersion agree on the sign, and span 0.36 eV, or 13% of r²SCAN+rVV10's value. RPBE, without dispersion, has the same sign as r²SCAN+rVV10.", "zero_point_term_to_add_eV": {"r²SCAN+rVV10": 0.03}}], "notes": ["Where two minima follow each other on the path, the saddle between them wasn't located. They can differ in conformation or in bonding.", "No rate is given, since the barrier or the vibrations that were calculated don't support one.", "HSE06-D3(BJ)'s values are less sure, since the program warned of the saddle (dispersion reference change)."], "states": {"about": "All of these are r²SCAN+rVV10's, unless a key names another method. An atom's number is its place in the cell, and a bonded neighbour is any atom within about 1.3 times the sum of the covalent radii, which at a saddle can be a mere contact. Energies count from the surface before the step, with any arriving gas far away. An imaginary wavenumber is from DFT's curvature along a direction that the optimiser's model gave, so its size is a lower limit. Bader's charges are left out where their basins were doubtful, and on a slab with covalent bonds between like atoms, where their signs can mislead. Löwdin's are on another scale, and are too positive by the electrons that their orbitals miss, as their mean shows. Atoms' moments are Hirshfeld's. A slab's gap and edges are those of the whole thin slab at its k-points, surface states and underside included, so they aren't the material's own. Those points omit Γ, so they can overstate even the slab's gap, and serve only to compare states. Where a molecule has no bound empty level, its LUMO is a state of its box. The dipole is the whole cell's, and is positive where its positive end is on top.", "in_order": [{"state": "the surface before the step", "is": "a minimum", "bonded_neighbours_Å": {"Si23": "Si55 2.37, Si54 2.38, Si27 2.50", "Si24": "Si55 2.37, Si56 2.38, Si28 2.50"}, "loewdin_charges_e": {"Si23": 0.04, "Si24": 0.04, "mean of all atoms": 0.04}, "moments_muB": {"cell": 0.0, "Si24": 0.59, "Si23": -0.59}, "gap_eV": {"r²SCAN+rVV10": 1.2, "HSE06-D3(BJ)": 1.56}, "band_edges_from_the_vacuum_eV": {"r²SCAN+rVV10": {"highest_filled": -5.09, "lowest_empty": -3.89}, "HSE06-D3(BJ)": {"highest_filled": -5.27, "lowest_empty": -3.71}}, "dipole_e_Å": 0.45}, {"state": "the arriving gas", "is": "a molecule of Si₂Cl₆", "lengths_Å": {"Si296–Cl297": 2.03}, "bonded_neighbours_Å": {"Si296": "Cl297 2.03, Cl298 2.03, Cl299 2.03, Si295 2.33", "Cl297": "Si296 2.03"}, "loewdin_charges_e": {"Si296": 0.91, "Cl297": -0.2, "mean of all atoms": 0.08}, "homo_lumo_gap_eV": {"r²SCAN+rVV10": 6.07, "HSE06-D3(BJ)": 6.81}}, {"state": "the adsorbed complex", "is": "a minimum off the path, the lowest that was found with the gas whole, which may lie at another site", "energy_eV": -1.27, "lengths_Å": {"Si296–Cl297": 2.35, "Si295–Si24": 2.36, "Cl297–Si23": 2.23}, "bonded_neighbours_Å": {"Si23": "Cl297 2.23, Si55 2.38, Si54 2.39, Si27 2.49", "Si24": "Si295 2.36, Si55 2.40, Si56 2.42, Si28 2.49", "Si295": "Cl300 2.11, Cl302 2.12, Cl301 2.20, Si24 2.36, Si296 2.45", "Si296": "Cl299 2.05, Cl298 2.06, Cl297 2.35, Si295 2.45", "Cl297": "Si23 2.23, Si296 2.35"}, "loewdin_charges_e": {"Si23": 0.3, "Si24": 0.03, "Si295": 0.74, "Si296": 0.72, "Cl297": -0.09, "mean of all atoms": 0.04}, "gap_eV": {"r²SCAN+rVV10": 1.41, "HSE06-D3(BJ)": 1.85}, "dipole_e_Å": -0.03, "other_bonds_since_the_reactants": "Si23–Cl297 and Si24–Si295 formed"}, {"state": "the path's start", "is": "a minimum", "energy_eV": -0.55, "lengths_Å": {"Si296–Si23": 3.46, "Cl297–Si24": 4.19, "Si296–Cl297": 2.07}, "other_bonds_since_the_reactants": "Si23–Si295 formed"}, {"state": "the saddle", "is": "a saddle", "energy_eV": -0.48, "lengths_Å": {"Si296–Si23": 2.95, "Cl297–Si24": 3.87, "Si296–Cl297": 2.08}, "angles_deg": {"Cl297–Si296–Si23": 85, "Si296–Cl297–Si24": 115}, "imaginary_wavenumber_per_cm": 36, "bonded_neighbours_Å": {"Si23": "Si55 2.40, Si54 2.42, Si27 2.56", "Si24": "Si55 2.33, Si56 2.36, Si28 2.48", "Si296": "Cl299 2.07, Cl297 2.08, Cl298 2.10, Si295 2.33", "Cl297": "Si296 2.08"}, "loewdin_charges_e": {"Si23": -0.09, "Si24": 0.25, "Si296": 0.81, "Cl297": -0.22, "mean of all atoms": 0.04}, "gap_eV": {"r²SCAN+rVV10": 0.78, "HSE06-D3(BJ)": 1.13}, "dipole_e_Å": -0.11}, {"state": "intermediate 1", "is": "a minimum", "energy_eV": -0.48, "lengths_Å": {"Si296–Si23": 2.71, "Cl297–Si24": 3.69, "Si296–Cl297": 2.11}}, {"state": "the path's end", "is": "a minimum", "energy_eV": -2.85, "lengths_Å": {"Si296–Si23": 2.35, "Cl297–Si24": 2.08, "Si296–Cl297": 4.29}, "bonded_neighbours_Å": {"Si23": "Si296 2.35, Si55 2.38, Si54 2.39, Si27 2.54", "Si24": "Cl297 2.08, Si56 2.39, Si55 2.41, Si28 2.49", "Si296": "Cl298 2.05, Cl299 2.07, Si295 2.33, Si23 2.35", "Cl297": "Si24 2.08"}, "loewdin_charges_e": {"Si23": -0.01, "Si24": 0.38, "Si296": 0.63, "Cl297": -0.24, "mean of all atoms": 0.04}, "gap_eV": {"r²SCAN+rVV10": 1.42, "HSE06-D3(BJ)": 1.85}, "dipole_e_Å": 0.19}]}, "structures": {"about": "Positions in Å of the reacting groups and the atoms that hold them, with the vacuum along +z. The slab is periodic in its plane, so two bonded atoms may be printed a cell apart. The minima and saddles are r²SCAN+rVV10's.", "the path's start": "Si23 7.70 10.69 13.91; Si24 11.47 10.78 13.34; Si27 7.75 13.16 13.55; Si28 11.48 13.24 13.53; Si54 5.80 9.90 12.62; Si55 9.49 9.82 12.56; Si56 13.49 9.84 12.54; Si295 7.83 10.75 16.50; Si296 7.76 8.42 16.52; Cl297 9.43 7.80 15.47; Cl298 7.77 7.38 18.27; Cl299 6.06 7.83 15.51; Cl300 7.91 10.97 18.63; Cl301 9.73 11.66 16.22; Cl302 6.06 11.90 16.32", "the saddle": "Si23 7.69 10.57 13.94; Si24 11.46 10.75 13.33; Si27 7.75 13.11 13.59; Si28 11.47 13.22 13.54; Si54 5.80 9.89 12.58; Si55 9.48 9.80 12.54; Si56 13.48 9.84 12.54; Si295 7.78 11.00 17.24; Si296 7.80 8.85 16.34; Cl297 9.58 8.16 15.52; Cl298 7.83 7.72 18.11; Cl299 6.09 8.06 15.49; Cl300 7.78 11.09 19.29; Cl301 9.50 11.97 16.65; Cl302 6.12 12.05 16.65", "the path's end": "Si23 7.70 10.60 13.70; Si24 11.56 10.68 13.72; Si27 7.75 13.13 13.59; Si28 11.47 13.16 13.56; Si54 5.74 9.87 12.53; Si55 9.63 9.82 12.55; Si56 13.47 9.88 12.52; Si295 7.53 11.06 17.49; Si296 7.59 9.48 15.77; Cl297 11.83 10.12 15.71; Cl298 9.12 8.15 16.04; Cl299 5.86 8.36 15.94; Cl300 7.35 10.31 19.37; Cl301 9.21 12.21 17.38; Cl302 5.90 12.25 17.08"}, "notes_on_the_results": {"doubts": ["Si296–Cl297 parted between intermediate 1 and the path's end, where no saddle was located, so the saddles given are those of other parts of the step.", "The path's start lies 0.72 eV above the adsorbed complex. No path up to it was converged, so a higher saddle may lie there. Or a much easier way may start from that complex."]}, "run_times": ["relaxations with the learned potential PET-MAD and D3(BJ) (294 atoms): 71 s on 8 vCPUs (AMD EPYC).", "r²SCAN+rVV10 relaxation in our DFT code, with the learned potential PET-MAD choosing the steps, 4 runs (294 atoms): 147 to 1,146 s each on 16 vCPUs (AMD EPYC, Intel Xeon).", "a run of our DFT code that needed more memory, 5 runs (294 to 302 atoms): 247 to 494 s each on 16 vCPUs (AMD EPYC, AMD EPYC 9R45, Intel Xeon).", "r²SCAN+rVV10 single point in our DFT code, with a search for lower electronic states, 12 runs (294 to 302 atoms): 301 to 1,233 s each on 32 vCPUs (AMD EPYC, AMD EPYC 9755, Intel Xeon).", "search for the step's paths with the learned potential PET-MAD and D3(BJ) (302 atoms): 3,613 s on 16 vCPUs (AMD EPYC).", "r²SCAN+rVV10 relaxation in our DFT code, with the learned potential PET-MAD choosing the steps, 4 runs (294 to 302 atoms): 691 to 2,601 s each on 32 vCPUs (AMD EPYC, Intel Xeon).", "r²SCAN+rVV10 relaxation of a molecule in our DFT code, with the learned potential PET-MAD choosing the steps (8 atoms): 15 s on 8 vCPUs (AMD EPYC).", "r²SCAN+rVV10 single point of a molecule in our DFT code, with a search for lower electronic states (8 atoms): 18 s on 8 vCPUs (AMD EPYC).", "r²SCAN+rVV10 search for saddles and their ends in our DFT code, with the learned potential PET-MAD choosing the steps (302 atoms): 9,665 s on 32 vCPUs (Intel Xeon).", "rev-vdW-DF2 single point of a molecule in our DFT code, with a search for lower electronic states (8 atoms): 18 s on 8 vCPUs (AMD EPYC).", "RPBE single point of a molecule in our DFT code, with a search for lower electronic states (8 atoms): 8 s on 8 vCPUs (AMD EPYC).", "HSE06-D3(BJ) single point of a molecule in our DFT code, with a search for lower electronic states (8 atoms): 22 s on 8 vCPUs (AMD EPYC).", "rev-vdW-DF2 single point in our DFT code, with a search for lower electronic states (294 atoms): 309 s on 32 vCPUs (AMD EPYC).", "RPBE single point in our DFT code, with a search for lower electronic states (294 atoms): 213 s on 32 vCPUs (AMD EPYC).", "HSE06-D3(BJ) single point in our DFT code, with a search for lower electronic states (294 atoms): 51 s on one H200.", "rev-vdW-DF2 single points on 3 structures in our DFT code, with a search for lower electronic states (302 atoms): 1,650 s on 32 vCPUs (Intel Xeon).", "RPBE single points on 3 structures in our DFT code, with a search for lower electronic states (302 atoms): 2,613 s on 16 vCPUs (Intel Xeon).", "HSE06-D3(BJ) single points on 3 structures in our DFT code, with a search for lower electronic states (302 atoms): 6,883 s on 32 vCPUs (AMD EPYC 9755).", "r²SCAN+rVV10 force constants by finite differences in our DFT code, 3 runs (302 atoms): 6,346 to 10,225 s each on 16 vCPUs (Intel Xeon).", "r²SCAN+rVV10 force constants by finite differences in our DFT code (8 atoms): 120 s on 8 vCPUs (AMD EPYC).", "r²SCAN+rVV10 force constants by finite differences in our DFT code (294 atoms): 4,057 s on 32 vCPUs (AMD EPYC)."]}